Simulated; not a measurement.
{"formula": "Cs2PbSn2Se4", "space_group": "C2/m", "property": "band gap", "method": {"name": "HSE06, without phonons or spin–orbit coupling, but for the values that name the coupling", "program": "dft", "known_error": "In our tests on 150 semiconductors to which it gave 1 to 4 eV, HSE06 missed the measured gap by 0.3 eV on average, and was up to about 1 eV too narrow in ionic ones."}, "notes": ["HSE06's band edges were sought on its k-mesh, at points where the ground state's bands lie at or near their edges, and where its own levels pointed to a narrower gap. So a place that symmetry doesn't fix is usually taken from those bands, and is only rough.", "The change that spin–orbit coupling makes to the gap is from HSE06 made self-consistent with it.", "In our tests on 16 gaps under 4 eV, HSE06 with the coupling was 0.2 eV narrower than measured on average, and it can be 1 eV narrower in an ionic crystal.", "Coordinates of k are in the reciprocal axes of the conventional cell."], "structure": {"cell": {"a": 18.054, "b": 4.207, "c": 9.091, "beta": 118.01}, "sites": [["Cs", "4i", 0.1161, 0, 0.5387], ["Pb", "2a", 0, 0, 0], ["Sn", "4i", 0.3026, 0, 0.9497], ["Se", "4i", 0.1883, 0, 0.2425], ["Se", "4i", 0.4558, 0, 0.1998]], "relaxed_in": "r²SCAN+rVV10", "starting_structure": "a calculated one from the Alexandria database"}, "values": {"band_gap_eV": 1.19, "gap_type": "indirect", "valence_top_at": "near k = (0.08, 0.1, 0.07)", "conduction_bottom_at": "zone-boundary point k = (0, 0, 0.5)", "least_direct_gap_eV": 1.31, "least_direct_gap_at": "near k = (0.01, 0.11, 0.5)", "band_gap_with_spin_orbit_eV": 1.09, "least_direct_gap_with_spin_orbit_eV": 1.21}, "ground_state": {"method": "r²SCAN+rVV10", "program": "dft", "energy_above_hull_meV_per_atom": 20, "band_gap_eV": 0.95, "band_gap_with_spin_orbit_eV": 0.86, "magnetic_order": "none"}, "run_times": {"this_property": ["HSE06 single point with band energies, 2 runs (9 atoms): 28 s (16 k-points, bands at 3 k-points) and 41 s (60 k-points, bands at 5 k-points) on 16 vCPUs (Intel Xeon).", "HSE06+SOC single point with band energies (9 atoms, 16 k-points, bands at 3 k-points): 2.3 min on 16 vCPUs (Intel Xeon).", "Together these used 55 vCPU-minutes."]}}